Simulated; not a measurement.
{"formula": "Rb2PuCl6", "space_group": "P6_3mc", "property": "a calculation that gave no result", "of": {"calculation": "the electrons' response", "settings": {"functional": "hse06"}}, "method": {"name": "the electrons' response in HSE06, for the crystal as relaxed in r²SCAN+rVV10", "program": "dft"}, "notes": ["The remaining notes are on the crystal's structure and ground state.", "A partly filled 5f shell has several states in r²SCAN, and a calculation can end in one that is up to 0.1 eV per atom above the lowest, with another gap and another ranking of the magnetic orders.", "r²SCAN puts the filled 5f levels of plutonium too high and the empty ones too low, so the real gap may be much wider than r²SCAN's, as it was by 1.5 to 2 eV in our tests of three dioxides.", "r²SCAN+rVV10 can choose the wrong magnetic order, or give one to a crystal that really has none."], "caution": "The crystal's structure or ground state is in some doubt; see the notes after the results.", "structure": {"cell": {"a": 7.292, "c": 11.59}, "sites": [["Rb", "2a", 0, 0, 0], ["Rb", "2b", "1/3", "2/3", 0.2487], ["Pu", "2b", "1/3", "2/3", 0.8659], ["Cl", "6c", 0.1592, 0.8408, 0.748], ["Cl", "6c", 0.5001, 0.4999, 0.9958]], "relaxed_in": "r²SCAN+rVV10", "starting_structure": "a calculated one from the Materials Project"}, "ground_state": {"method": "r²SCAN+rVV10", "program": "dft", "energy_above_hull_meV_per_atom": 0, "magnetic_order": "ferromagnetic", "kind_of_order_is_decided_in_this_method": false}, "notes_on_the_results": {"notes": ["The electrons, or their response, did not reach self-consistency.", "The remaining notes are on the crystal's structure and ground state.", "The ground state's moments on plutonium are the spins alone, without the orbital moments that spin–orbit coupling brings. The real moments on plutonium, and their order, may be quite different, or they may vanish.", "The magnetic order is undecided, since the lowest states are too close to rank with confidence.", "A distortion to a lower symmetry strains the crystal by up to 0.7% and shifts atoms by up to 0.02 Å, which is averaged out in the structure that is given."]}, "run_times": {"this_calculation": ["HSE06 single point (18 atoms, 18 k-points, spin-polarised): 9.8 min on 16 vCPUs (AMD EPYC).", "HSE06 DFPT permittivity and Born charges with their ground state, stopped by an error, 2 runs (18 atoms, 18 k-points, spin-polarised): 17 to 20 min each on 32 vCPUs (Intel Xeon).", "Together these used 22 vCPU-hours."]}}